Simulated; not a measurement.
{"formula": "Ca2MnSbO6", "space_group": "P-1", "property": "electric field gradients and quadrupole couplings", "method": {"name": "r²SCAN+U (U = 1.7 eV on Mn)", "program": "dft", "known_error": "In our tests on 74 crystals, none a known magnet or with a U, 83 quadrupole couplings lay typically 10% from the measured ones, but small ones can be far off, and in four salts with nearly degenerate d orbitals Fe's Mössbauer splittings were mostly 1.6 to 3 times too large."}, "notes": ["The gradients are for atoms at rest. Vzz is the tensor's principal value of largest size. A coupling is the size of eQVzz/h, for the isotope's tabulated quadrupole moment Q (Stone, IAEA, INDC(NDS)-0833, 2021). A site's number counts its element's sites in the structure's order.", "Spin–orbit coupling is left out, which can move the gradients at and beside Sb. In our tests it moved some heavy elements' by next to nothing, and Bi's in Bi₂Se₃ by over half.", "The gradients are those of the magnetic state, whose order, uneven filling of the orbitals or slight distortion can give a site a gradient or an asymmetry that the structure's symmetry forbids. Where it makes a site's atoms differ, the largest is given. An NQR line leaves out the hyperfine field of that order, which would split it.", "The remaining notes are on the crystal's structure and ground state.", "In our tests on oxides, the gap in r²SCAN with a U missed measured ones by 0.5 eV on average, and was about as often too wide as too narrow.", "r²SCAN+U can choose the wrong magnetic order, or give one to a crystal that really has none."], "caution": "The crystal's structure or ground state is in some doubt; see the notes after the results.", "structure": {"cell": {"a": 5.502, "b": 5.644, "c": 7.573, "alpha": 89.55, "beta": 89.63, "gamma": 85.88}, "sites": [["Ca", "2i", 0.0021, 0.5518, 0.2498], ["Ca", "2i", 0.4838, 0.0514, 0.249], ["Mn", "1a", 0, 0, 0], ["Mn", "1h", 0.5, 0.5, 0.5], ["Sb", "1b", 0, 0, 0.5], ["Sb", "1e", 0.5, 0.5, 0], ["O", "2i", 0.0935, 0.0288, 0.7537], ["O", "2i", 0.184, 0.2772, 0.4508], ["O", "2i", 0.219, 0.3143, 0.0438], ["O", "2i", 0.2961, 0.802, 0.0469], ["O", "2i", 0.3027, 0.7921, 0.4493], ["O", "2i", 0.4085, 0.5343, 0.7455]], "relaxed_in": "r²SCAN+U (U = 1.7 eV on Mn)", "starting_structure": "a calculated one from the Materials Project"}, "values": {"sites": {"Ca1": {"Vzz_1e21_V_per_m2": -2.74, "asymmetry": 0.78, "isotope": "43Ca", "quadrupole_coupling_size_MHz": 2.71, "highest_NQR_line_MHz": 0.542}, "Ca2": {"Vzz_1e21_V_per_m2": -2.16, "asymmetry": 0.11, "isotope": "43Ca", "quadrupole_coupling_size_MHz": 2.13, "highest_NQR_line_MHz": 0.456}, "Mn1": {"Vzz_1e21_V_per_m2": -2.79, "asymmetry": 0.12, "isotope": "55Mn", "quadrupole_coupling_size_MHz": 22.2, "highest_NQR_line_MHz": 6.65}, "Mn2": {"Vzz_1e21_V_per_m2": -2.75, "asymmetry": 0.28, "isotope": "55Mn", "quadrupole_coupling_size_MHz": 21.9, "highest_NQR_line_MHz": 6.48}, "Sb1": {"Vzz_1e21_V_per_m2": -10.3, "asymmetry": 0.2, "Vzz_axis": "towards a neighbouring O", "isotope": "121Sb", "quadrupole_coupling_size_MHz": 136, "highest_NQR_line_MHz": 40.3}, "Sb2": {"Vzz_1e21_V_per_m2": -11.0, "asymmetry": 0.13, "Vzz_axis": "towards a neighbouring O", "isotope": "121Sb", "quadrupole_coupling_size_MHz": 144, "highest_NQR_line_MHz": 43.1}, "O1": {"Vzz_1e21_V_per_m2": 9.61, "asymmetry": 0.29, "isotope": "17O", "quadrupole_coupling_size_MHz": 5.95, "highest_NQR_line_MHz": 1.76}, "O2": {"Vzz_1e21_V_per_m2": 9.76, "asymmetry": 0.12, "isotope": "17O", "quadrupole_coupling_size_MHz": 6.04, "highest_NQR_line_MHz": 1.81}, "O3": {"Vzz_1e21_V_per_m2": 9.9, "asymmetry": 0.13, "isotope": "17O", "quadrupole_coupling_size_MHz": 6.13, "highest_NQR_line_MHz": 1.83}, "O4": {"Vzz_1e21_V_per_m2": 9.66, "asymmetry": 0.21, "isotope": "17O", "quadrupole_coupling_size_MHz": 5.98, "highest_NQR_line_MHz": 1.78}, "O5": {"Vzz_1e21_V_per_m2": 9.65, "asymmetry": 0.16, "isotope": "17O", "quadrupole_coupling_size_MHz": 5.97, "highest_NQR_line_MHz": 1.78}, "O6": {"Vzz_1e21_V_per_m2": 9.67, "asymmetry": 0.19, "isotope": "17O", "quadrupole_coupling_size_MHz": 5.99, "highest_NQR_line_MHz": 1.78}}}, "ground_state": {"method": "r²SCAN+U", "program": "dft", "energy_above_hull_meV_per_atom": 0, "magnetic_order": "antiferromagnetic"}, "notes_on_the_results": {"notes": ["By Löwdin's projections, Sb1's p orbital along the axis of Vzz holds 0.60 electrons, and the two across it 0.60 each on average; Sb2's p orbital along the axis of Vzz holds 0.61 electrons, and the two across it 0.60 each on average. These counts move charge from anions to cations, so they compare only between sites with like neighbours, and to about 0.03 electron. In our tests an imbalance of under 0.2 electron followed the gradient poorly.", "The remaining notes are on the crystal's structure and ground state.", "The electrons with a U may settle in several states, and this is the lowest that a search found in this cell."]}, "run_times": {"this_property": ["r²SCAN+U single point with electric field gradients (40 atoms, 90 k-points, spin-polarised): 54 s on 16 vCPUs (AMD EPYC).", "r²SCAN+U single point (40 atoms, 90 k-points, spin-polarised): 91 s on 16 vCPUs (AMD EPYC).", "Together these used 39 vCPU-minutes."]}}